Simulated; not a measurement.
{"material": "amorphous Er₂Ti₂O₇ on GaN", "family": "amorphous insulators on GaN and silicon carbide", "design": {"channel": "GaN", "host": "Ti", "guest": "Er", "share": 0.5, "nitrogen": 0}, "what": "one periodic stack of amorphous Er₂Ti₂O₇ and GaN(0001), with two interfaces", "formula": "Er20Ga120Ti20H18N120O79", "method": "Quenched from the melt with the learned potential PET-MAD, and partly relaxed in r²SCAN (our DFT code) with the channel's inner planes held. The barriers use this stack's line-up, HSE06 edges for the channel, and dielectric-dependent PBE0 edges for the vibrating glass. The channel is two mirrored halves, whose backs are capped with hydrogen and face each other across a gap.", "check_against_measurements": {"summary": "Barriers for holes were compared with 18 photoemission values from three groups, mostly of simple oxides on GaN. A change of insulator within one group's values was 0.63 eV off, against 1.03 eV for predicting no change, but among the metal oxides alone it was hardly better than predicting no change. Barriers for electrons failed the same check (1.6 eV off, no better than no change), and oxynitrides, the interface's own dipole and the other properties are unchecked.", "properties": {"barrier for holes": {"bar": "missed, with an error in a change of 0.63 eV, where 0.5 was allowed and predicting no change gives 1.03", "least_change_taken_as_resolved": "0.65 eV"}}, "failed": {"barrier for electrons": "an error in a change of 1.63 eV, against a bar of 0.50 and 1.60 for predicting no change"}}, "known_limit": "Against 12 measured cases on GaN and SiC, ten of this method's conduction edges were within about 0.8 eV, as often high as low. MgO's was about 3 eV too low, and that of an oxide of Al and Ti 1.5 eV too high. So a change in the barrier for electrons between insulators was no better than predicting none. Where our DFT code holds a lanthanide's 4f shell in the core, it uses pslibrary's PAW files with an added f projector. That projector was set by agreement with VASP, so a repeat in VASP isn't wholly independent.", "caveats": ["The learned potential treated Er as Y. DFT has Er with its 4f shell in the core, so the edges leave out any 4f levels.", "By our own rule, a cell is partly crystallised if its cations' strongest Bragg peak is over half a perfect crystal's. Glassy ones have 0.15 to 0.4 of it, and some lie between.", "The hybrid's gaps of these glasses can miss those of real films by about 2 eV either way. Silica's is 9.9 eV against a measured 8.9 (Afanas'ev and Stesmans, 2000), and MgO's barriers on GaN are 2.3 eV for holes and 0.1 for electrons, against a measured 1.2 and 2.8 (Supardan and colleagues, 2019)."], "against_photoemission": "This very pair wasn't compared. In the check's TiO₂ on GaN, the insulator's conduction edge over the channel's valence edge is 0.53 eV above one group's measured value, and the barrier for holes is 0.34 eV above one group's measured value. This design may miss by another amount.", "quench_ps": 13.8, "partly_crystallised": false, "strongest_bragg_peak_of_the_cations": 0.206, "barriers_ev": {"electrons": 1.216, "holes": 0.994}, "r2scan_gap_at_one_k_point_ev": 2.377, "largest_force_left_ev_angstrom": 0.054, "structure_from_learned_potential": {"lattice_angstrom": [[9.567, 5.524, 0.0], [-9.567, 5.524, 0.0], [0.0, 0.0, 46.148]], "sites_fractional": [["Ga", 0.9983, 0.5011, 0.6078], ["Ga", 0.1656, 0.8297, 0.6099], ["Ga", 0.001, 0.9979, 0.6082], ["Ga", 0.1634, 0.3341, 0.6084], ["Ga", 0.336, 0.666, 0.6105], ["Ga", 0.3296, 0.1628, 0.6086], ["Ga", 0.5037, 0.5029, 0.6053], ["Ga", 0.6717, 0.8395, 0.6084], ["Ga", 0.5021, 0.9993, 0.6093], ["Ga", 0.6663, 0.3358, 0.6076], ["Ga", 0.8345, 0.6678, 0.608], ["Ga", 0.8343, 0.1672, 0.6026], ["N", 0.1683, 0.6656, 0.5954], ["N", 0.333, 0.9964, 0.5953], ["N", 0.1659, 0.1685, 0.595], ["N", 0.3321, 0.4985, 0.5947], ["N", 0.501, 0.8331, 0.5949], ["N", 0.4958, 0.33, 0.5939], ["N", 0.671, 0.6725, 0.5936], ["N", 0.839, 0.0015, 0.5925], ["N", 0.6637, 0.1676, 0.5936], ["N", 0.8331, 0.5007, 0.5938], ["N", 0.0021, 0.8314, 0.5941], ["N", 0.0026, 0.3384, 0.5929], ["Ga", 0.1674, 0.667, 0.5526], ["Ga", 0.3332, 0.9989, 0.5525], ["Ga", 0.1665, 0.167, 0.5522], ["Ga", 0.3326, 0.5001, 0.5521], ["Ga", 0.5001, 0.8332, 0.5524], ["Ga", 0.499, 0.3323, 0.5516], ["Ga", 0.6681, 0.6683, 0.5515], ["Ga", 0.8342, 0.999, 0.5509], ["Ga", 0.6648, 0.1665, 0.5514], ["Ga", 0.8334, 0.5002, 0.5516], ["Ga", 0.0006, 0.8329, 0.552], ["Ga", 0.0015, 0.3351, 0.551], ["N", 0.0, 0.5, 0.5378], ["N", 0.1667, 0.8333, 0.5378], ["N", 0.0, 0.0, 0.5378], ["N", 0.1667, 0.3333, 0.5378], ["N", 0.3333, 0.6667, 0.5378], ["N", 0.3333, 0.1667, 0.5378], ["N", 0.5, 0.5, 0.5378], ["N", 0.6667, 0.8333, 0.5378], ["N", 0.5, 0.0, 0.5378], ["N", 0.6667, 0.3333, 0.5378], ["N", 0.8333, 0.6667, 0.5378], ["N", 0.8333, 0.1667, 0.5378], ["Ga", 0.0, 0.5, 0.4954], ["Ga", 0.1667, 0.8333, 0.4954], ["Ga", 0.0, 0.0, 0.4954], ["Ga", 0.1667, 0.3333, 0.4954], ["Ga", 0.3333, 0.6667, 0.4954], ["Ga", 0.3333, 0.1667, 0.4954], ["Ga", 0.5, 0.5, 0.4954], ["Ga", 0.6667, 0.8333, 0.4954], ["Ga", 0.5, 0.0, 0.4954], ["Ga", 0.6667, 0.3333, 0.4954], ["Ga", 0.8333, 0.6667, 0.4954], ["Ga", 0.8333, 0.1667, 0.4954], ["N", 0.1667, 0.6667, 0.4816], ["N", 0.3333, 1.0, 0.4816], ["N", 0.1667, 0.1667, 0.4816], ["N", 0.3333, 0.5, 0.4816], ["N", 0.5, 0.8333, 0.4816], ["N", 0.5, 0.3333, 0.4816], ["N", 0.6667, 0.6667, 0.4816], ["N", 0.8333, 1.0, 0.4816], ["N", 0.6667, 0.1667, 0.4816], ["N", 0.8333, 0.5, 0.4816], ["N", 0.0, 0.8333, 0.4816], ["N", 1.0, 0.3333, 0.4816], ["Ga", 0.1667, 0.6667, 0.4392], ["Ga", 0.3333, 1.0, 0.4392], ["Ga", 0.1667, 0.1667, 0.4392], ["Ga", 0.3333, 0.5, 0.4392], ["Ga", 0.5, 0.8333, 0.4392], ["Ga", 0.5, 0.3333, 0.4392], ["Ga", 0.6667, 0.6667, 0.4392], ["Ga", 0.8333, 1.0, 0.4392], ["Ga", 0.6667, 0.1667, 0.4392], ["Ga", 0.8333, 0.5, 0.4392], ["Ga", 0.0, 0.8333, 0.4392], ["Ga", 1.0, 0.3333, 0.4392], ["N", 0.0, 0.5, 0.4253], ["N", 0.1667, 0.8333, 0.4253], ["N", 0.0, 0.0, 0.4253], ["N", 0.1667, 0.3333, 0.4253], ["N", 0.3333, 0.6667, 0.4253], ["N", 0.3333, 0.1667, 0.4253], ["N", 0.5, 0.5, 0.4253], ["N", 0.6667, 0.8333, 0.4253], ["N", 0.5, 0.0, 0.4253], ["N", 0.6667, 0.3333, 0.4253], ["N", 0.8333, 0.6667, 0.4253], ["N", 0.8333, 0.1667, 0.4253], ["Ga", 0.0, 0.5, 0.3829], ["Ga", 0.1667, 0.8333, 0.3829], ["Ga", 0.0, 0.0, 0.3829], ["Ga", 0.1667, 0.3333, 0.3829], ["Ga", 0.3333, 0.6667, 0.3829], ["Ga", 0.3333, 0.1667, 0.3829], ["Ga", 0.5, 0.5, 0.3829], ["Ga", 0.6667, 0.8333, 0.3829], ["Ga", 0.5, 0.0, 0.3829], ["Ga", 0.6667, 0.3333, 0.3829], ["Ga", 0.8333, 0.6667, 0.3829], ["Ga", 0.8333, 0.1667, 0.3829], ["N", 0.1667, 0.6667, 0.369], ["N", 0.3333, 1.0, 0.369], ["N", 0.1667, 0.1667, 0.369], ["N", 0.3333, 0.5, 0.369], ["N", 0.5, 0.8333, 0.369], ["N", 0.5, 0.3333, 0.369], ["N", 0.6667, 0.6667, 0.369], ["N", 0.8333, 1.0, 0.369], ["N", 0.6667, 0.1667, 0.369], ["N", 0.8333, 0.5, 0.369], ["N", 0.0, 0.8333, 0.369], ["N", 1.0, 0.3333, 0.369], ["H", 0.3333, 1.0, 0.3469], ["H", 0.1667, 0.1667, 0.3469], ["H", 0.3333, 0.5, 0.3469], ["H", 0.5, 0.8333, 0.3469], ["H", 0.6667, 0.6667, 0.3469], ["H", 0.6667, 0.1667, 0.3469], ["H", 0.8333, 0.5, 0.3469], ["H", 0.0, 0.8333, 0.3469], ["H", 1.0, 0.3333, 0.3469], ["Ga", 0.0011, 0.5006, 0.9992], ["Ga", 0.1717, 0.8375, 0.0015], ["Ga", 0.0063, 0.0047, 0.0], ["Ga", 0.1679, 0.3327, 0.9974], ["Ga", 0.3359, 0.6652, 0.9996], ["Ga", 0.3422, 0.1714, 0.0028], ["Ga", 0.503, 0.5002, 0.0002], ["Ga", 0.6688, 0.8367, 0.0016], ["Ga", 0.5016, 0.0015, 0.9995], ["Ga", 0.6695, 0.3323, 0.0022], ["Ga", 0.8379, 0.6677, 0.9997], ["Ga", 0.8351, 0.1686, 0.9964], ["N", 0.1699, 0.6671, 0.013], ["N", 0.3372, 0.0011, 0.0148], ["N", 0.1722, 0.1703, 0.0139], ["N", 0.3358, 0.4998, 0.0132], ["N", 0.5001, 0.8332, 0.0141], ["N", 0.5061, 0.3388, 0.0156], ["N", 0.6701, 0.6682, 0.0129], ["N", 0.8374, 0.0039, 0.0131], ["N", 0.668, 0.1642, 0.0138], ["N", 0.8364, 0.5018, 0.0142], ["N", 0.0028, 0.8355, 0.0143], ["N", 0.0024, 0.3347, 0.0125], ["Ga", 0.167, 0.6662, 0.0559], ["Ga", 0.3342, 0.9999, 0.0568], ["Ga", 0.1671, 0.1677, 0.0561], ["Ga", 0.3332, 0.4995, 0.0557], ["Ga", 0.4995, 0.8332, 0.0563], ["Ga", 0.5011, 0.3345, 0.0571], ["Ga", 0.6672, 0.6665, 0.056], ["Ga", 0.8344, 0.0017, 0.0557], ["Ga", 0.6672, 0.1656, 0.056], ["Ga", 0.8343, 0.5006, 0.0564], ["Ga", 0.0002, 0.8338, 0.0563], ["Ga", 0.0002, 0.3331, 0.0551], ["N", 0.0, 0.5, 0.0701], ["N", 0.1667, 0.8333, 0.0701], ["N", 0.0, 0.0, 0.0701], ["N", 0.1667, 0.3333, 0.0701], ["N", 0.3333, 0.6667, 0.0701], ["N", 0.3333, 0.1667, 0.0701], ["N", 0.5, 0.5, 0.0701], ["N", 0.6667, 0.8333, 0.0701], ["N", 0.5, 0.0, 0.0701], ["N", 0.6667, 0.3333, 0.0701], ["N", 0.8333, 0.6667, 0.0701], ["N", 0.8333, 0.1667, 0.0701], ["Ga", 0.0, 0.5, 0.1126], ["Ga", 0.1667, 0.8333, 0.1126], ["Ga", 0.0, 0.0, 0.1126], ["Ga", 0.1667, 0.3333, 0.1126], ["Ga", 0.3333, 0.6667, 0.1126], ["Ga", 0.3333, 0.1667, 0.1126], ["Ga", 0.5, 0.5, 0.1126], ["Ga", 0.6667, 0.8333, 0.1126], ["Ga", 0.5, 0.0, 0.1126], ["Ga", 0.6667, 0.3333, 0.1126], ["Ga", 0.8333, 0.6667, 0.1126], ["Ga", 0.8333, 0.1667, 0.1126], ["N", 0.1667, 0.6667, 0.1264], ["N", 0.3333, 1.0, 0.1264], ["N", 0.1667, 0.1667, 0.1264], ["N", 0.3333, 0.5, 0.1264], ["N", 0.5, 0.8333, 0.1264], ["N", 0.5, 0.3333, 0.1264], ["N", 0.6667, 0.6667, 0.1264], ["N", 0.8333, 1.0, 0.1264], ["N", 0.6667, 0.1667, 0.1264], ["N", 0.8333, 0.5, 0.1264], ["N", 0.0, 0.8333, 0.1264], ["N", 1.0, 0.3333, 0.1264], ["Ga", 0.1667, 0.6667, 0.1688], ["Ga", 0.3333, 1.0, 0.1688], ["Ga", 0.1667, 0.1667, 0.1688], ["Ga", 0.3333, 0.5, 0.1688], ["Ga", 0.5, 0.8333, 0.1688], ["Ga", 0.5, 0.3333, 0.1688], ["Ga", 0.6667, 0.6667, 0.1688], ["Ga", 0.8333, 1.0, 0.1688], ["Ga", 0.6667, 0.1667, 0.1688], ["Ga", 0.8333, 0.5, 0.1688], ["Ga", 0.0, 0.8333, 0.1688], ["Ga", 1.0, 0.3333, 0.1688], ["N", 0.0, 0.5, 0.1827], ["N", 0.1667, 0.8333, 0.1827], ["N", 0.0, 0.0, 0.1827], ["N", 0.1667, 0.3333, 0.1827], ["N", 0.3333, 0.6667, 0.1827], ["N", 0.3333, 0.1667, 0.1827], ["N", 0.5, 0.5, 0.1827], ["N", 0.6667, 0.8333, 0.1827], ["N", 0.5, 0.0, 0.1827], ["N", 0.6667, 0.3333, 0.1827], ["N", 0.8333, 0.6667, 0.1827], ["N", 0.8333, 0.1667, 0.1827], ["Ga", 0.0, 0.5, 0.2251], ["Ga", 0.1667, 0.8333, 0.2251], ["Ga", 0.0, 0.0, 0.2251], ["Ga", 0.1667, 0.3333, 0.2251], ["Ga", 0.3333, 0.6667, 0.2251], ["Ga", 0.3333, 0.1667, 0.2251], ["Ga", 0.5, 0.5, 0.2251], ["Ga", 0.6667, 0.8333, 0.2251], ["Ga", 0.5, 0.0, 0.2251], ["Ga", 0.6667, 0.3333, 0.2251], ["Ga", 0.8333, 0.6667, 0.2251], ["Ga", 0.8333, 0.1667, 0.2251], ["N", 0.1667, 0.6667, 0.239], ["N", 0.3333, 1.0, 0.239], ["N", 0.1667, 0.1667, 0.239], ["N", 0.3333, 0.5, 0.239], ["N", 0.5, 0.8333, 0.239], ["N", 0.5, 0.3333, 0.239], ["N", 0.6667, 0.6667, 0.239], ["N", 0.8333, 1.0, 0.239], ["N", 0.6667, 0.1667, 0.239], ["N", 0.8333, 0.5, 0.239], ["N", 0.0, 0.8333, 0.239], ["N", 1.0, 0.3333, 0.239], ["H", 0.3333, 1.0, 0.2611], ["H", 0.1667, 0.1667, 0.2611], ["H", 0.3333, 0.5, 0.2611], ["H", 0.5, 0.8333, 0.2611], ["H", 0.6667, 0.6667, 0.2611], ["H", 0.6667, 0.1667, 0.2611], ["H", 0.8333, 0.5, 0.2611], ["H", 0.0, 0.8333, 0.2611], ["H", 1.0, 0.3333, 0.2611], ["O", 0.6218, 0.5017, 0.7472], ["Ti", 0.1629, 0.9828, 0.6719], ["Ti", 0.1009, 0.0949, 0.8385], ["Ti", 0.306, 0.9098, 0.8051], ["Ti", 0.9731, 0.3269, 0.6641], ["O", 0.994, 0.1314, 0.7499], ["O", 0.7143, 0.2022, 0.6867], ["O", 0.1384, 0.4422, 0.8295], ["O", 0.9645, 0.4553, 0.7566], ["O", 0.1998, 0.418, 0.776], ["O", 0.8189, 0.5262, 0.6998], ["Er", 0.7861, 0.3276, 0.7259], ["O", 0.8351, 0.8174, 0.7983], ["O", 0.3699, 0.7957, 0.8176], ["Ti", 0.0201, 0.6164, 0.7778], ["Er", 0.4179, 0.8888, 0.8645], ["Er", 0.9948, 0.2424, 0.7935], ["O", 0.5288, 0.5298, 0.6447], ["O", 0.094, 0.1018, 0.8], ["Ti", 0.6988, 0.0388, 0.6704], ["O", 0.1144, 0.8338, 0.7951], ["O", 0.3618, 0.6649, 0.9583], ["O", 0.6645, 0.3325, 0.9623], ["O", 0.3831, 0.1766, 0.9637], ["O", 0.9897, 0.5252, 0.959], ["Er", 0.5049, 0.1845, 0.6759], ["O", 0.4566, 0.6451, 0.7759], ["O", 0.0772, 0.6582, 0.9073], ["O", 0.8738, 0.6018, 0.8695], ["O", 0.7971, 0.8188, 0.7341], ["O", 0.4102, 0.5689, 0.8302], ["Ti", 0.771, 0.6373, 0.7297], ["O", 0.3194, 0.9927, 0.6957], ["Er", 0.4095, 0.3225, 0.7354], ["O", 0.6521, 0.394, 0.9097], ["O", 0.9526, 0.559, 0.8138], ["O", 0.6027, 0.9026, 0.6958], ["O", 0.6547, 0.6618, 0.9069], ["O", 0.8819, 0.0854, 0.6891], ["O", 0.8911, 0.3269, 0.8868], ["Er", 0.8385, 0.8544, 0.9359], ["O", 0.502, 0.4778, 0.9589], ["Ti", 0.3887, 0.0284, 0.7382], ["Er", 0.622, 0.7585, 0.8123], ["Er", 0.5607, 0.7928, 0.7377], ["O", 0.4846, 0.3732, 0.6907], ["O", 0.4974, 0.8054, 0.9035], ["O", 0.8299, 0.1861, 0.9577], ["O", 0.4564, 0.036, 0.78], ["Ti", 0.6933, 0.5437, 0.881], ["O", 0.6576, 0.8388, 0.9607], ["O", 0.2064, 0.6598, 0.7735], ["Ti", 0.0278, 0.6985, 0.9422], ["Ti", 0.298, 0.5833, 0.7966], ["O", 0.4061, 0.8726, 0.733], ["O", 0.5305, 0.2056, 0.7272], ["O", 0.3784, 0.6316, 0.7097], ["Er", 0.3562, 0.8056, 0.6841], ["O", 0.3447, 0.6572, 0.6498], ["O", 0.2664, 0.2501, 0.8516], ["O", 0.6154, 0.8867, 0.8501], ["O", 0.9821, 0.1552, 0.8436], ["Er", 0.0025, 0.9273, 0.7647], ["Ti", 0.648, 0.0773, 0.7865], ["Er", 0.0262, 0.519, 0.8629], ["Ti", 0.0437, 0.1812, 0.7134], ["O", 0.1821, 0.3409, 0.9583], ["O", 0.0021, 0.8061, 0.6933], ["O", 0.6481, 0.3586, 0.6468], ["O", 0.9807, 0.4866, 0.6493], ["O", 0.0179, 0.8482, 0.9165], ["O", 0.0202, 0.9725, 0.6471], ["O", 0.3498, 0.0235, 0.8354], ["Ti", 0.1157, 0.8324, 0.8837], ["O", 0.7135, 0.8946, 0.6462], ["O", 0.843, 0.1862, 0.6419], ["O", 0.1735, 0.749, 0.8573], ["O", 0.5744, 0.1065, 0.8736], ["O", 0.4872, 0.9682, 0.9595], ["O", 0.0493, 0.9209, 0.8566], ["Er", 0.8288, 0.34, 0.9322], ["O", 0.9287, 0.6861, 0.754], ["O", 0.3084, 0.1265, 0.6484], ["O", 0.1738, 0.8447, 0.9607], ["O", 0.6439, 0.9164, 0.7798], ["Er", 0.9176, 0.7344, 0.829], ["O", 0.799, 0.953, 0.8956], ["Ti", 1.0, 0.6555, 0.678], ["O", 0.2506, 0.4835, 0.8855], ["Er", 0.1739, 0.5139, 0.7332], ["O", 0.997, 0.3445, 0.7043], ["O", 0.2308, 0.3448, 0.7156], ["O", 0.8617, 0.6863, 0.9594], ["Er", 0.3276, 0.4747, 0.9302], ["O", 0.1409, 0.3458, 0.65], ["Er", 0.3554, 0.4869, 0.6752], ["Ti", 0.6572, 0.7997, 0.881], ["O", 0.6695, 0.6494, 0.6943], ["O", 0.1092, 0.0682, 0.7003], ["O", 0.5685, 0.4238, 0.857], ["Er", 0.4476, 0.2087, 0.8716], ["O", 0.7142, 0.7101, 0.8531], ["O", 0.8288, 0.6547, 0.6485], ["O", 0.3705, 0.2725, 0.9139], ["O", 0.282, 0.9777, 0.8952], ["Er", 0.7799, 0.126, 0.8637], ["Ti", 0.5219, 0.3394, 0.9418], ["Er", 0.8405, 0.8664, 0.6805], ["O", 0.129, 0.6452, 0.6991], ["Er", 0.2088, 0.0538, 0.9357], ["O", 0.7564, 0.1766, 0.7583], ["Ti", 0.2729, 0.4278, 0.851], ["Ti", 0.6598, 0.5162, 0.668], ["O", 0.5213, 0.0068, 0.65], ["Ti", 0.5029, 0.8321, 0.9435], ["O", 0.0192, 0.0118, 0.9602], ["O", 0.1566, 0.8106, 0.6509], ["O", 0.7726, 0.1671, 0.8161], ["O", 0.2614, 0.075, 0.7497]]}, "structure_after_r2scan": {"lattice_angstrom": [[9.567, 5.524, 0.0], [-9.567, 5.524, 0.0], [0.0, 0.0, 46.148]], "sites_fractional": [["Ga", 0.9984, 0.5032, 0.6077], ["Ga", 0.1652, 0.831, 0.6103], ["Ga", 0.0004, 0.999, 0.6086], ["Ga", 0.1652, 0.3363, 0.6086], ["Ga", 0.3361, 0.6682, 0.6111], ["Ga", 0.3296, 0.1638, 0.6087], ["Ga", 0.5029, 0.5041, 0.6056], ["Ga", 0.6716, 0.8409, 0.6087], ["Ga", 0.501, 0.0002, 0.6097], ["Ga", 0.6654, 0.3365, 0.608], ["Ga", 0.8339, 0.6685, 0.6083], ["Ga", 0.834, 0.1686, 0.6037], ["N", 0.1686, 0.6674, 0.5955], ["N", 0.3325, 0.9973, 0.5954], ["N", 0.1658, 0.1696, 0.5952], ["N", 0.3325, 0.5012, 0.5948], ["N", 0.501, 0.8345, 0.5952], ["N", 0.4957, 0.3315, 0.594], ["N", 0.6708, 0.6735, 0.5938], ["N", 0.839, 0.0037, 0.5929], ["N", 0.6637, 0.1684, 0.5941], ["N", 0.8324, 0.5013, 0.594], ["N", 0.0017, 0.8326, 0.5944], ["N", 0.0028, 0.3394, 0.5934], ["Ga", 0.1676, 0.6674, 0.5527], ["Ga", 0.3331, 0.999, 0.5526], ["Ga", 0.1664, 0.1672, 0.5523], ["Ga", 0.3327, 0.5006, 0.5522], ["Ga", 0.5, 0.8334, 0.5526], ["Ga", 0.499, 0.3325, 0.5518], ["Ga", 0.6682, 0.6686, 0.5517], ["Ga", 0.8343, 0.9995, 0.5512], ["Ga", 0.6649, 0.1666, 0.5517], ["Ga", 0.8332, 0.5003, 0.5517], ["Ga", 0.0005, 0.833, 0.5522], ["Ga", 0.0014, 0.335, 0.5513], ["N", 0.0, 0.5, 0.5378], ["N", 0.1667, 0.8333, 0.5378], ["N", 0.0, 0.0, 0.5378], ["N", 0.1667, 0.3333, 0.5378], ["N", 0.3333, 0.6667, 0.5378], ["N", 0.3333, 0.1667, 0.5378], ["N", 0.5, 0.5, 0.5378], ["N", 0.6667, 0.8333, 0.5378], ["N", 0.5, 0.0, 0.5378], ["N", 0.6667, 0.3333, 0.5378], ["N", 0.8333, 0.6667, 0.5378], ["N", 0.8333, 0.1667, 0.5378], ["Ga", 0.0, 0.5, 0.4954], ["Ga", 0.1667, 0.8333, 0.4954], ["Ga", 0.0, 0.0, 0.4954], ["Ga", 0.1667, 0.3333, 0.4954], ["Ga", 0.3333, 0.6667, 0.4954], ["Ga", 0.3333, 0.1667, 0.4954], ["Ga", 0.5, 0.5, 0.4954], ["Ga", 0.6667, 0.8333, 0.4954], ["Ga", 0.5, 0.0, 0.4954], ["Ga", 0.6667, 0.3333, 0.4954], ["Ga", 0.8333, 0.6667, 0.4954], ["Ga", 0.8333, 0.1667, 0.4954], ["N", 0.1667, 0.6667, 0.4816], ["N", 0.3333, 1.0, 0.4816], ["N", 0.1667, 0.1667, 0.4816], ["N", 0.3333, 0.5, 0.4816], ["N", 0.5, 0.8333, 0.4816], ["N", 0.5, 0.3333, 0.4816], ["N", 0.6667, 0.6667, 0.4816], ["N", 0.8333, 1.0, 0.4816], ["N", 0.6667, 0.1667, 0.4816], ["N", 0.8333, 0.5, 0.4816], ["N", 0.0, 0.8333, 0.4816], ["N", 1.0, 0.3333, 0.4816], ["Ga", 0.1667, 0.6667, 0.4392], ["Ga", 0.3333, 1.0, 0.4392], ["Ga", 0.1667, 0.1667, 0.4392], ["Ga", 0.3333, 0.5, 0.4392], ["Ga", 0.5, 0.8333, 0.4392], ["Ga", 0.5, 0.3333, 0.4392], ["Ga", 0.6667, 0.6667, 0.4392], ["Ga", 0.8333, 1.0, 0.4392], ["Ga", 0.6667, 0.1667, 0.4392], ["Ga", 0.8333, 0.5, 0.4392], ["Ga", 0.0, 0.8333, 0.4392], ["Ga", 1.0, 0.3333, 0.4392], ["N", 0.0, 0.5, 0.4253], ["N", 0.1667, 0.8333, 0.4253], ["N", 0.0, 0.0, 0.4253], ["N", 0.1667, 0.3333, 0.4253], ["N", 0.3333, 0.6667, 0.4253], ["N", 0.3333, 0.1667, 0.4253], ["N", 0.5, 0.5, 0.4253], ["N", 0.6667, 0.8333, 0.4253], ["N", 0.5, 0.0, 0.4253], ["N", 0.6667, 0.3333, 0.4253], ["N", 0.8333, 0.6667, 0.4253], ["N", 0.8333, 0.1667, 0.4253], ["Ga", 0.0, 0.5, 0.3829], ["Ga", 0.1667, 0.8333, 0.3829], ["Ga", 0.0, 0.0, 0.3829], ["Ga", 0.1667, 0.3333, 0.3829], ["Ga", 0.3333, 0.6667, 0.3829], ["Ga", 0.3333, 0.1667, 0.3829], ["Ga", 0.5, 0.5, 0.3829], ["Ga", 0.6667, 0.8333, 0.3829], ["Ga", 0.5, 0.0, 0.3829], ["Ga", 0.6667, 0.3333, 0.3829], ["Ga", 0.8333, 0.6667, 0.3829], ["Ga", 0.8333, 0.1667, 0.3829], ["N", 0.1667, 0.6667, 0.369], ["N", 0.3333, 1.0, 0.369], ["N", 0.1667, 0.1667, 0.369], ["N", 0.3333, 0.5, 0.369], ["N", 0.5, 0.8333, 0.369], ["N", 0.5, 0.3333, 0.369], ["N", 0.6667, 0.6667, 0.369], ["N", 0.8333, 1.0, 0.369], ["N", 0.6667, 0.1667, 0.369], ["N", 0.8333, 0.5, 0.369], ["N", 0.0, 0.8333, 0.369], ["N", 1.0, 0.3333, 0.369], ["H", 0.3333, 1.0, 0.3469], ["H", 0.1667, 0.1667, 0.3469], ["H", 0.3333, 0.5, 0.3469], ["H", 0.5, 0.8333, 0.3469], ["H", 0.6667, 0.6667, 0.3469], ["H", 0.6667, 0.1667, 0.3469], ["H", 0.8333, 0.5, 0.3469], ["H", 0.0, 0.8333, 0.3469], ["H", 1.0, 0.3333, 0.3469], ["Ga", 0.9971, 0.4988, 0.9996], ["Ga", 0.1674, 0.8351, 0.0006], ["Ga", 0.0004, 0.0018, 0.9993], ["Ga", 0.164, 0.3301, 0.9975], ["Ga", 0.3321, 0.6617, 0.9996], ["Ga", 0.3371, 0.1673, 0.0023], ["Ga", 0.4979, 0.4965, 0.9997], ["Ga", 0.6643, 0.8344, 0.0012], ["Ga", 0.4973, 0.9978, 0.9993], ["Ga", 0.6648, 0.3299, 0.0017], ["Ga", 0.8326, 0.6656, 1.0], ["Ga", 0.8314, 0.1691, 0.9959], ["N", 0.167, 0.6658, 0.0128], ["N", 0.3332, 0.9978, 0.0145], ["N", 0.1675, 0.1665, 0.0135], ["N", 0.3322, 0.4969, 0.0133], ["N", 0.4962, 0.8302, 0.014], ["N", 0.5012, 0.3353, 0.0152], ["N", 0.6649, 0.6655, 0.0129], ["N", 0.8328, 0.0026, 0.0126], ["N", 0.6636, 0.162, 0.0136], ["N", 0.8316, 0.4994, 0.0142], ["N", 0.999, 0.8332, 0.014], ["N", 0.9993, 0.3334, 0.0126], ["Ga", 0.1668, 0.6663, 0.0558], ["Ga", 0.3337, 0.9995, 0.0566], ["Ga", 0.1664, 0.167, 0.0559], ["Ga", 0.3327, 0.4991, 0.0557], ["Ga", 0.4991, 0.833, 0.0562], ["Ga", 0.5004, 0.334, 0.0569], ["Ga", 0.6664, 0.6662, 0.0559], ["Ga", 0.8338, 0.0016, 0.0554], ["Ga", 0.6667, 0.1654, 0.0558], ["Ga", 0.8334, 0.5002, 0.0563], ["Ga", 0.9999, 0.8338, 0.0561], ["Ga", 0.9998, 0.3329, 0.0551], ["N", 0.0, 0.5, 0.0701], ["N", 0.1667, 0.8333, 0.0701], ["N", 0.0, 0.0, 0.0701], ["N", 0.1667, 0.3333, 0.0701], ["N", 0.3333, 0.6667, 0.0701], ["N", 0.3333, 0.1667, 0.0701], ["N", 0.5, 0.5, 0.0701], ["N", 0.6667, 0.8333, 0.0701], ["N", 0.5, 0.0, 0.0701], ["N", 0.6667, 0.3333, 0.0701], ["N", 0.8333, 0.6667, 0.0701], ["N", 0.8333, 0.1667, 0.0701], ["Ga", 0.0, 0.5, 0.1126], ["Ga", 0.1667, 0.8333, 0.1126], ["Ga", 0.0, 0.0, 0.1126], ["Ga", 0.1667, 0.3333, 0.1126], ["Ga", 0.3333, 0.6667, 0.1126], ["Ga", 0.3333, 0.1667, 0.1126], ["Ga", 0.5, 0.5, 0.1126], ["Ga", 0.6667, 0.8333, 0.1126], ["Ga", 0.5, 0.0, 0.1126], ["Ga", 0.6667, 0.3333, 0.1126], ["Ga", 0.8333, 0.6667, 0.1126], ["Ga", 0.8333, 0.1667, 0.1126], ["N", 0.1667, 0.6667, 0.1264], ["N", 0.3333, 1.0, 0.1264], ["N", 0.1667, 0.1667, 0.1264], ["N", 0.3333, 0.5, 0.1264], ["N", 0.5, 0.8333, 0.1264], ["N", 0.5, 0.3333, 0.1264], ["N", 0.6667, 0.6667, 0.1264], ["N", 0.8333, 1.0, 0.1264], ["N", 0.6667, 0.1667, 0.1264], ["N", 0.8333, 0.5, 0.1264], ["N", 0.0, 0.8333, 0.1264], ["N", 1.0, 0.3333, 0.1264], ["Ga", 0.1667, 0.6667, 0.1688], ["Ga", 0.3333, 1.0, 0.1688], ["Ga", 0.1667, 0.1667, 0.1688], ["Ga", 0.3333, 0.5, 0.1688], ["Ga", 0.5, 0.8333, 0.1688], ["Ga", 0.5, 0.3333, 0.1688], ["Ga", 0.6667, 0.6667, 0.1688], ["Ga", 0.8333, 1.0, 0.1688], ["Ga", 0.6667, 0.1667, 0.1688], ["Ga", 0.8333, 0.5, 0.1688], ["Ga", 0.0, 0.8333, 0.1688], ["Ga", 1.0, 0.3333, 0.1688], ["N", 0.0, 0.5, 0.1827], ["N", 0.1667, 0.8333, 0.1827], ["N", 0.0, 0.0, 0.1827], ["N", 0.1667, 0.3333, 0.1827], ["N", 0.3333, 0.6667, 0.1827], ["N", 0.3333, 0.1667, 0.1827], ["N", 0.5, 0.5, 0.1827], ["N", 0.6667, 0.8333, 0.1827], ["N", 0.5, 0.0, 0.1827], ["N", 0.6667, 0.3333, 0.1827], ["N", 0.8333, 0.6667, 0.1827], ["N", 0.8333, 0.1667, 0.1827], ["Ga", 0.0, 0.5, 0.2251], ["Ga", 0.1667, 0.8333, 0.2251], ["Ga", 0.0, 0.0, 0.2251], ["Ga", 0.1667, 0.3333, 0.2251], ["Ga", 0.3333, 0.6667, 0.2251], ["Ga", 0.3333, 0.1667, 0.2251], ["Ga", 0.5, 0.5, 0.2251], ["Ga", 0.6667, 0.8333, 0.2251], ["Ga", 0.5, 0.0, 0.2251], ["Ga", 0.6667, 0.3333, 0.2251], ["Ga", 0.8333, 0.6667, 0.2251], ["Ga", 0.8333, 0.1667, 0.2251], ["N", 0.1667, 0.6667, 0.239], ["N", 0.3333, 1.0, 0.239], ["N", 0.1667, 0.1667, 0.239], ["N", 0.3333, 0.5, 0.239], ["N", 0.5, 0.8333, 0.239], ["N", 0.5, 0.3333, 0.239], ["N", 0.6667, 0.6667, 0.239], ["N", 0.8333, 1.0, 0.239], ["N", 0.6667, 0.1667, 0.239], ["N", 0.8333, 0.5, 0.239], ["N", 0.0, 0.8333, 0.239], ["N", 1.0, 0.3333, 0.239], ["H", 0.3333, 1.0, 0.2611], ["H", 0.1667, 0.1667, 0.2611], ["H", 0.3333, 0.5, 0.2611], ["H", 0.5, 0.8333, 0.2611], ["H", 0.6667, 0.6667, 0.2611], ["H", 0.6667, 0.1667, 0.2611], ["H", 0.8333, 0.5, 0.2611], ["H", 0.0, 0.8333, 0.2611], ["H", 1.0, 0.3333, 0.2611], ["O", 0.6043, 0.5101, 0.7469], ["Ti", 0.161, 0.9889, 0.672], ["Ti", 0.0638, 0.0826, 0.8411], ["Ti", 0.2889, 0.9126, 0.8038], ["Ti", 0.9799, 0.3369, 0.6636], ["O", 0.9895, 0.1368, 0.7492], ["O", 0.7028, 0.196, 0.6883], ["O", 0.0952, 0.414, 0.8316], ["O", 0.9564, 0.4664, 0.7547], ["O", 0.1774, 0.428, 0.7759], ["O", 0.8108, 0.527, 0.7005], ["Er", 0.7819, 0.3294, 0.7255], ["O", 0.7985, 0.7974, 0.7979], ["O", 0.3449, 0.7923, 0.8173], ["Ti", 0.0093, 0.627, 0.7763], ["Er", 0.3946, 0.881, 0.864], ["Er", 0.9715, 0.2541, 0.7894], ["O", 0.5237, 0.5303, 0.645], ["O", 0.0219, 0.0917, 0.8033], ["Ti", 0.6947, 0.0402, 0.6711], ["O", 0.0955, 0.843, 0.7947], ["O", 0.354, 0.6548, 0.9583], ["O", 0.6533, 0.328, 0.9619], ["O", 0.3679, 0.1658, 0.963], ["O", 0.9798, 0.525, 0.9599], ["Er", 0.5019, 0.1869, 0.6761], ["O", 0.4405, 0.6544, 0.7758], ["O", 0.0312, 0.6354, 0.907], ["O", 0.843, 0.5855, 0.8663], ["O", 0.7826, 0.824, 0.7338], ["O", 0.378, 0.5633, 0.8292], ["Ti", 0.7558, 0.6401, 0.7295], ["O", 0.319, 0.9994, 0.6963], ["Er", 0.4035, 0.3259, 0.7343], ["O", 0.6396, 0.3954, 0.91], ["O", 0.9421, 0.565, 0.8123], ["O", 0.5978, 0.9014, 0.6958], ["O", 0.6307, 0.6515, 0.9067], ["O", 0.8792, 0.0838, 0.6898], ["O", 0.8634, 0.3207, 0.8868], ["Er", 0.8238, 0.8478, 0.9349], ["O", 0.4879, 0.4672, 0.9587], ["Ti", 0.3911, 0.0416, 0.7379], ["Er", 0.5964, 0.7552, 0.8134], ["Er", 0.5519, 0.7992, 0.7381], ["O", 0.4807, 0.3747, 0.6903], ["O", 0.4682, 0.792, 0.9028], ["O", 0.8244, 0.1962, 0.9576], ["O", 0.4512, 0.0405, 0.781], ["Ti", 0.6664, 0.5324, 0.8802], ["O", 0.648, 0.8317, 0.9604], ["O", 0.1949, 0.6733, 0.7715], ["Ti", 0.0089, 0.6928, 0.9424], ["Ti", 0.2837, 0.5931, 0.7961], ["O", 0.4104, 0.8849, 0.733], ["O", 0.5345, 0.2168, 0.7271], ["O", 0.3723, 0.6405, 0.7102], ["Er", 0.354, 0.8116, 0.685], ["O", 0.3435, 0.6633, 0.6507], ["O", 0.2402, 0.2374, 0.8494], ["O", 0.5904, 0.88, 0.8503], ["O", 0.9565, 0.1277, 0.8586], ["Er", 0.9614, 0.9228, 0.7677], ["Ti", 0.6413, 0.0812, 0.788], ["Er", 0.9932, 0.5069, 0.8619], ["Ti", 0.0435, 0.1871, 0.713], ["O", 0.1745, 0.3341, 0.9584], ["O", 0.9978, 0.8134, 0.6932], ["O", 0.6447, 0.3576, 0.6472], ["O", 0.9835, 0.4939, 0.6492], ["O", 0.0013, 0.8439, 0.916], ["O", 0.0155, 0.9766, 0.6477], ["O", 0.3274, 0.0155, 0.8354], ["Ti", 0.0931, 0.8221, 0.8832], ["O", 0.7115, 0.8961, 0.6465], ["O", 0.8435, 0.1934, 0.6431], ["O", 0.1587, 0.732, 0.8605], ["O", 0.546, 0.097, 0.8736], ["O", 0.4769, 0.9577, 0.9596], ["O", 0.0255, 0.902, 0.8552], ["Er", 0.8214, 0.3475, 0.9322], ["O", 0.9136, 0.6953, 0.7538], ["O", 0.309, 0.1283, 0.6485], ["O", 0.1611, 0.842, 0.9599], ["O", 0.6352, 0.9208, 0.7805], ["Er", 0.8873, 0.7226, 0.8284], ["O", 0.7618, 0.9382, 0.8981], ["Ti", 0.9956, 0.6622, 0.6783], ["O", 0.2389, 0.4664, 0.886], ["Er", 0.1665, 0.5219, 0.7327], ["O", 0.9918, 0.3493, 0.7039], ["O", 0.2294, 0.3576, 0.7157], ["O", 0.8463, 0.6825, 0.9594], ["Er", 0.317, 0.4631, 0.9299], ["O", 0.1478, 0.3547, 0.6502], ["Er", 0.358, 0.4987, 0.6761], ["Ti", 0.6269, 0.7873, 0.8817], ["O", 0.6652, 0.6534, 0.6934], ["O", 0.1186, 0.0831, 0.6998], ["O", 0.5361, 0.4086, 0.8578], ["Er", 0.4152, 0.1933, 0.8708], ["O", 0.6863, 0.7004, 0.8526], ["O", 0.8264, 0.6545, 0.6487], ["O", 0.3526, 0.2612, 0.9135], ["O", 0.259, 0.9707, 0.8946], ["Er", 0.7535, 0.1179, 0.8659], ["Ti", 0.5079, 0.3294, 0.9413], ["Er", 0.8345, 0.8685, 0.6804], ["O", 0.1265, 0.654, 0.6995], ["Er", 0.1932, 0.0455, 0.9352], ["O", 0.7638, 0.194, 0.7617], ["Ti", 0.2422, 0.4127, 0.8503], ["Ti", 0.6551, 0.5155, 0.668], ["O", 0.5176, 0.01, 0.6505], ["Ti", 0.4909, 0.8221, 0.9429], ["O", 0.0039, 0.0027, 0.9594], ["O", 0.1531, 0.8143, 0.6513], ["O", 0.7638, 0.1614, 0.8185], ["O", 0.2755, 0.1018, 0.75]]}, "definitions": "The barrier for holes is the channel's valence edge less the insulator's, and that for electrons is the insulator's conduction edge less the channel's. By our own rule, the glass's valence edge passes over one filled level for every 20 anions, which in oxides usually puts it 0.2 to 0.7 eV under the highest, and with nitrogen can put it further. Its conduction edge passes over up to as many empty levels that are spread over fewer than ten atoms.", "run_times": ["r²SCAN and HSE06 on the channel's crystal in our DFT code (4 atoms): 11 s on 16 vCPUs (Intel Xeon).", "melt, quench and vibrations of the glass with PET-MAD, 6 runs (99 atoms): 1,523 to 1,860 s each on 4 vCPUs (AMD EPYC).", "r²SCAN relaxation of the glass in our DFT code, 6 runs (99 atoms): 269 to 565 s each on 16 vCPUs (Intel Xeon).", "levels of the glass in our DFT code, once with HSE06 and twice with dielectric-dependent PBE0, 6 runs (99 atoms): 310 to 851 s each on 16 vCPUs (Intel Xeon).", "melt and quench of the insulator on the channel with PET-MAD, 10 runs (287 atoms): 720 to 1,606 s each on 16 vCPUs (AMD EPYC, Intel Xeon).", "r²SCAN relaxation of the stack in our DFT code, 10 runs (377 atoms): 509 to 1,516 s each on 16 vCPUs (AMD EPYC, Intel Xeon)."]}